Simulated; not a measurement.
{"defect": "a vacancy of O", "passivant": "F", "place": "0.2 Å into the amorphous HfO₂ from interface 1, amorphous InGaZn₄O₇ under amorphous HfO₂", "stack": "amorphous HfO₂ on amorphous InGaZn₄O₇", "series": ["the passivants of one O vacancy (at O236, a vacancy of O) in a stack of amorphous HfO₂ on amorphous InGaZn₄O₇, by the passivant", "F at the O vacancy of amorphous HfO₂ in a stack of amorphous HfO₂ on amorphous InGaZn₄O₇, by its depth at interface 1, amorphous InGaZn₄O₇ under amorphous HfO₂"], "model": "The clean cell has 263 atoms and is 11.0 × 11.0 Å in the plane. It repeats 14 Å of amorphous InGaZn₄O₇ and 12 Å of amorphous HfO₂, with no vacuum. The periodic stack has 14 Å of amorphous InGaZn₄O₇ and 12 Å of amorphous HfO₂, with two abrupt interfaces and no hydrogen. Both glasses were melted and quenched together, with walls to keep their cations from mixing, on the learned potential NEP89, and then annealed on the learned potential PET-MAD, while a restraint kept the layers from polarising along the normal. This one was chosen from 10 that r²SCAN relaxed, by their energies, gaps, built-in fields and odd coordinations. r²SCAN aged it by keeping whichever of 560 local disturbances lowered it, and relaxed its atoms and its period at a fixed area. It is one model of many possible local structures.", "method": "Plane-wave PAW DFT in our DFT code, with waves that fade out about a cutoff of 510 eV and end at 561, the one k-point (¼, ¼, ¼) and 0.01 eV of Gaussian smearing. The meta-GGA r²SCAN and the screened hybrid HSE06 each relaxed all the atoms, at a fixed lattice. The learned potential PET-MAD, which knows no charge, relaxed 40 starts of the bare defect and 44 with the passivant, and proposed their forms. Rough neutral single points, and then the relaxed states' orbitals, suggested which charges could be stable with the Fermi level between about 0.0 and 4.1 eV on HSE06's scale below. No charge past ±4 was tried, nor past ±2 in a cell that differs from the clean one only by an O atom or an added H. r²SCAN relaxed the likeliest forms, and any that were built by rule, with the charge +2, +1 or 0 when bare and +1 or 0 with the passivant. In each charge that the bare defect or the passivated one held, it also relaxed any new form among the lowest two that another learned potential found from those forms and 32 or more distortions. For the bare and the passivated defect that search had two rounds, whose starts and forms are counted together, repeats included. The second had more and other distortions, and handed up to twice as many forms to r²SCAN. Since the first binding energies suggested that the two cells had settled differently, each was then also started from the other's stable states, with the passivant taken out or put in as ions. HSE06 relaxed the lowest of them, and further starts. Each charge's lowest state was then solved again with a free spin and a search for lower electronic states. A charge counts only if it stays at the defect, and its periodic images are removed by this study's own solution of Komsa and Pasquarello's model for layered dielectrics. The single points are only of the charges that HSE06 holds. So small a cell can't show a shallow level. A layer's band edges are calculated apart, in the same functional on a k-mesh, and lined up by the potential at its inner atoms. They are the bulk material's, and lack a thin layer's confinement, though a monolayer's are those of the lone sheet. A crystal's have r²SCAN's shift from spin–orbit coupling, which nothing else has, and a glass's lie in the tails of its bands. No energy has vibrations or temperature.", "known_errors": "Against 10 measured activation energies of H₂'s reaction with dangling bonds and of the H's loss, with zero-point terms, HSE06 was 0.35 eV off on average (16% of their size). That missed our marks, but beat predicting no change between like cases. The others' mean misses were: HISS 0.36 eV (17%), r²SCAN 0.39 eV (18%). At the Si and Ge of a channel, its barriers counted from H₂ in the gas were on average 0.33 eV too low (21%), and its energies to free an H atom 0.48 eV too high (18%). Some of the measured barriers count from H₂ dissolved in the oxide, which could move that first error by 0.1 eV (6%) either way. Those are all in Si, SiGe, SiC or SiO₂, and no other material's, passivant's or step's energy was checked. r²SCAN's anharmonic X–H stretches were on average 2.6% from 12 measured ones, some of them on free surfaces. That failed our check, as it did no better between like cases than predicting no change. Against 10 measured levels of dangling bonds at Si and SiC under SiO₂, HSE06 was 0.58 eV off on average (28% of the gap). That failed our check, as it did no better between like cases than predicting no change. On Si its +1/0 levels were on average 0.31 eV too low (28%), and its 0/−1 levels 0.13 eV too high (12%). On SiC those of a C adatom over a second-layer C, which may not be the measured centre, were 2.01 eV too high (62%). Against 46 measured levels of main-group defects in bulk crystals, placed in the middle of such stacks' channels, HSE06 gave a value for 43, and was 0.13 eV off on average (7% of the gap). That missed our marks, but beat predicting no change between like cases. Against 24 measured levels of transition metals placed likewise, HSE06 was 0.18 eV off on average (13% of the gap). That passed our check. Against 9 measured levels in insulators, which are less surely assigned, HSE06 gave a value for 7, and was 0.54 eV off on average (8% of the insulator's calculated gap), mostly too low. That missed our marks, but beat predicting no change between like cases. Against 36 measured valence offsets at insulators, HSE06 was 0.73 eV off on average (36% of their size), mostly too low. That missed our marks, but beat predicting no change between like cases. HSE06's isotropic hyperfine couplings were a median of 22% from 9 measured ones. That missed our marks, but beat predicting no change between like cases. A 4×4 k-mesh moved r²SCAN's formation energies of seven defects by up to 0.03 eV (about 1%) in a stack on Si that is 12 Å wide, and a Si vacancy's by 0.18 eV (about 5%) in one of 11 Å. The search for forms had one round unless the method says two, and it can miss a lower one, above all in a glass. After one round, a harder search put some charge over 0.1 eV lower in r²SCAN in 18 of 70 random defects, by 0.55 eV on average (19% of those formation energies) and up to 1.3. After two, a third round did so in 8 of 50 others, by 0.47 eV on average (23% of those formation energies) and up to 1.0. A state with fewer than two unpaired electrons had our DFT code's light search for lower electronic states, and its standard one lowered none of 180 such states. In 139 defects, VASP's r²SCAN levels on the same structures differed by 0.02 eV on average (0.8% of the first layer's HSE06 gap). In 73 cases drawn at random, a wider search from another seed found a passivated form over 0.1 eV lower in r²SCAN for 21, by up to 3.44 eV (74% of its binding energy). In 69 cases, VASP's r²SCAN binding energy on the same structures differed by 0.03 eV on average (0.5%).", "notes": ["The lone interstitial: In HSE06's charge −1 it brings the new bonds Zn59–O122, O139–Hf175, Hf158–F264, Hf159–F264 and Hf172–F264. Charge +1 is lower in part of the gap, with holes in a new bond between two of the stack's anions beside the F. At the valence edge only the ion is used, since such a glass can trap holes in that way by itself.", "Where a charge has rebonded, that goes into its binding and reaction energies too.", "In HSE06 the valence band of amorphous HfO₂ reaches into the gap of amorphous InGaZn₄O₇, to 0.29 eV, so a level or a Fermi level under that lies in that band.", "Bare: In HSE06's charge +2 every held start rebonded, so that the defect left the site at which it was made, or spread into the glass. A level to a charge that stayed includes that rearrangement, which needn't be undone when the carrier returns.", "Bare: In HSE06's charge +1 the stack has rebonded well beyond the defect, and an atom over 5 Å away has moved by over 1 Å. Its energy and levels include that rearrangement.", "Bare: No vacancy was annealed. An ionic glass can close up around an ionised one, so charge +2 may reach lower forms, which would raise its levels. In two bulk cells of amorphous IGZO, anneals gained 0.5 to 0.9 eV, though much of that may have been the glass's own ageing.", "Bare: The defect may have further levels in its own layer's wider gap, since a charge whose orbital lies in the bands of amorphous InGaZn₄O₇ can't be kept on it here.", "Bare: At a level outside the gap of amorphous InGaZn₄O₇, one of the two charges would in time give its carrier to those bands. It stays at the defect here, since this thin cell's gap is wider or its own atoms hold it.", "With the passivant: In HSE06's charge +1 the form given has rebonded, so that the defect left the site at which it was made, or spread into the glass.", "With the passivant: Other charges were tried only in r²SCAN, which gave none that HSE06 took up. This cell can't show a shallow level.", "With the passivant: The defect may have further levels in its own layer's wider gap, since a charge whose orbital lies in the bands of amorphous InGaZn₄O₇ can't be kept on it here.", "With the passivant: In charge +1 it lies 1.5 Å into the amorphous HfO₂ from interface 1, amorphous InGaZn₄O₇ under amorphous HfO₂.", "Bare: In HSE06's charge +1 the atoms that have moved or rebonded reach nearly or right across the cell, so that form may need its own periodic images."], "conventions": "Edges, levels and orbitals count from each functional's own valence edge of amorphous InGaZn₄O₇, where that layer comes nearest to the bare defect, though a lone interstitial inside that layer counts from the edge at its own place. A built-in field makes that edge vary with depth, which moves any energy that changes the charge. A binding energy is what it takes to remove the passivant, and a reaction energy is negative where passivation gives energy off. An energy at an edge or at mid-gap has the Fermi level there in amorphous InGaZn₄O₇, and each defect in its lowest held charge. Atoms keep their numbers in the clean stack, added ones follow those, and z runs across the layers. Each near atom is at its periodic image nearest the defect, so a bond may cross the cell's edge. An IAO charge is an atom's charge in our DFT code's intrinsic atomic orbitals.", "band_edges_eV": {"HSE06": {"amorphous InGaZn₄O₇": {"valence": 0.0, "conduction": 2.47}, "amorphous HfO₂": {"valence": 0.29, "conduction": 5.84}}, "HISS": {"amorphous InGaZn₄O₇": {"valence": 0.0, "conduction": 3.4}, "amorphous HfO₂": {"valence": 0.33, "conduction": 6.69}}, "TASK": {"amorphous InGaZn₄O₇": {"valence": 0.0, "conduction": 2.25}, "amorphous HfO₂": {"conduction": 5.42}}, "r²SCAN": {"amorphous InGaZn₄O₇": {"valence": 0.0, "conduction": 1.32}, "amorphous HfO₂": {"valence": 0.15, "conduction": 4.59}}}, "binding_energy_eV": {"against a free F atom": {"with both in charge +1": {"HSE06": 6.83, "HISS": 7.13}, "at the valence edge": {"HSE06": 1.49, "HISS": 1.1, "r²SCAN": 2.74}, "at mid-gap": {"HSE06": 2.73, "HISS": 2.8, "r²SCAN": 3.4}, "at the conduction edge": {"HSE06": 3.96, "HISS": 4.5, "r²SCAN": 4.06}}, "against interstitial F, as found at one place 4.1 Å into the amorphous HfO₂": {"at the valence edge, with that as the fluoride ion": {"HSE06": 0.05}, "at mid-gap, with that as the fluoride ion": {"HSE06": 0.05}, "at the conduction edge, with that as the fluoride ion": {"HSE06": 0.05}}}, "reaction_energy_at_mid-gap_eV": {"exchanging atoms with F₂ molecules": {"HSE06": -1.95, "HISS": -2.15, "r²SCAN": -2.55}, "from HF, giving off 1/2 H₂": {"r²SCAN": 0.27}}, "effect on the gap of amorphous InGaZn₄O₇": {"bare, it has the charge +2 across the gap, as a fixed charge or an ionised donor; with the passivant, it has the charge +1 across the gap, as a fixed charge or an ionised donor": ["HSE06", "HISS", "r²SCAN"]}, "lowest_held_charges_as_the_Fermi_level_rises_through_that_gap": {"bare": {"HSE06": ["+2"], "HISS": ["+2"], "TASK": ["+2"], "r²SCAN": ["+2"]}, "passivated": {"HSE06": ["+1"], "HISS": ["+1"], "r²SCAN": ["+1"]}}, "charge_transition_levels_eV": {"bare": {"+2/+1, which are never the lowest together in HSE06": {"HSE06": 5.34, "HISS": 6.03, "TASK": 5.09}, "+2/0": {"HSE06": 4.56, "HISS": 5.21, "TASK": 4.06, "r²SCAN": 3.62}, "+1/0, which are never the lowest together in HSE06": {"HSE06": 3.78, "HISS": 4.39, "TASK": 3.02}}, "passivated": "No deep level was found."}, "agreement_of_the_functionals": {"spread_of_the_binding_energy_at_mid-gap": "0.67 eV, or 25% of HSE06's binding energy", "all_give_the_reaction_with_the_elements_one_sign": true, "all_give_one_effect_on_the_gap": true}, "bare_at_mid-gap_in_HSE06": [{"charge": "+2", "net_spin_moment_mu_B": 0, "atoms": [{"atom": "Hf175", "bonds_angstrom": {"O210": 1.941, "O131": 1.967, "O243": 2.001, "O195": 2.071, "O220": 2.136}, "iao_charge": 1.46, "iao_charge_in_the_clean_stack": 1.47}, {"atom": "Hf145", "bonds_angstrom": {"O71": 2.026, "O238": 2.04, "O131": 2.06, "O78": 2.067, "O225": 2.148, "O201": 2.363}, "iao_charge": 1.54, "iao_charge_in_the_clean_stack": 1.54}, {"atom": "Zn24", "bonds_angstrom": {"O84": 1.987, "O129": 2.061, "O131": 2.15, "O68": 2.224, "O78": 2.236}, "iao_charge": 1.5, "iao_charge_in_the_clean_stack": 1.5}, {"atom": "Ga6", "bonds_angstrom": {"O142": 1.841, "O104": 1.856, "O201": 1.875, "O254": 1.895}, "bond_angles_degrees": [103.0, 103.2, 103.4, 103.8, 112.4, 128.2], "iao_charge": 0.99}, {"atom": "O131", "bonds_angstrom": {"Hf175": 1.967, "Hf145": 2.06, "Zn24": 2.15}, "bond_angles_degrees": [99.4, 113.0, 147.5], "iao_charge": -0.87, "iao_charge_in_the_clean_stack": -0.83}, {"atom": "Ga9", "bonds_angstrom": {"O92": 1.843, "O122": 1.857, "O83": 1.859, "O91": 1.873}, "bond_angles_degrees": [100.1, 101.4, 102.4, 109.9, 112.3, 126.3], "iao_charge": 0.98, "iao_charge_in_the_clean_stack": 0.96}, {"atom": "O241", "bonds_angstrom": {"Zn32": 2.022, "Hf167": 2.099, "Hf169": 2.104}, "bond_angles_degrees": [95.4, 124.3, 131.3], "iao_charge": -0.93, "iao_charge_in_the_clean_stack": -0.92}, {"atom": "Zn37", "bonds_angstrom": {"O127": 1.996, "O137": 2.028, "O117": 2.032, "O220": 2.076}, "bond_angles_degrees": [98.5, 101.2, 102.2, 106.6, 118.5, 126.3], "iao_charge": 1.5, "iao_charge_in_the_clean_stack": 1.5}], "distances_across_the_defect_angstrom": {"Hf145–Zn24": 3.21, "Hf175–Zn24": 3.44, "Hf175–Hf145": 3.87}, "new_bonds_angstrom": {"Ga6–O254": 1.9, "Zn24–O131": 2.15, "Zn50–O217": 2.1, "O77–Hf182": 2.66, "O82–Hf176": 2.24, "O131–Hf145": 2.06, "O131–Hf175": 1.97, "O136–Hf164": 2.71, "Hf162–O185": 2.14}, "broken_bonds_angstrom": {"Ga6–O131": 3.55, "Ga9–O241": 2.62, "Zn37–O210": 2.64, "O131–Hf162": 5.68, "O131–Hf168": 3.99, "Hf154–O254": 3.45, "Hf169–O217": 3.1, "Hf176–O185": 3.92}, "largest_move_of_a_host_atom_angstrom": {"within 5 Å": 3.22, "beyond": 1.24}, "included_correction_for_periodic_images_eV": -0.01}], "passivated_in_HSE06": [{"charge": "+1", "net_spin_moment_mu_B": 0, "atoms": [{"atom": "F264", "bonds_angstrom": {"Hf175": 2.094, "Hf168": 2.119, "Hf145": 2.737}, "bond_angles_degrees": [97.3, 99.2, 155.5], "iao_charge": -0.48}, {"atom": "Ga6", "bonds_angstrom": {"O142": 1.846, "O104": 1.861, "O201": 1.882, "O254": 1.898}, "bond_angles_degrees": [100.5, 101.2, 102.9, 103.7, 117.5, 127.7], "iao_charge": 0.98}, {"atom": "O131", "bonds_angstrom": {"Zn24": 1.969, "Hf175": 2.045, "Hf145": 2.046}, "bond_angles_degrees": [110.0, 118.1, 129.8], "iao_charge": -0.93, "iao_charge_in_the_clean_stack": -0.83}, {"atom": "Ga9", "bonds_angstrom": {"O92": 1.845, "O122": 1.854, "O91": 1.859, "O83": 1.871}, "bond_angles_degrees": [99.9, 100.4, 100.9, 108.9, 113.8, 127.6], "iao_charge": 0.97, "iao_charge_in_the_clean_stack": 0.96}, {"atom": "O241", "bonds_angstrom": {"Zn32": 2.06, "Hf169": 2.074, "Hf167": 2.119}, "bond_angles_degrees": [95.4, 122.6, 131.6], "iao_charge": -0.93, "iao_charge_in_the_clean_stack": -0.92}, {"atom": "Hf162", "bonds_angstrom": {"O136": 1.995, "O217": 1.998, "O256": 2.078, "O254": 2.098, "O185": 2.177, "O127": 2.186}, "iao_charge": 1.47, "iao_charge_in_the_clean_stack": 1.48}, {"atom": "Hf168", "bonds_angstrom": {"O238": 2.05, "O250": 2.056, "O77": 2.103, "F264": 2.119, "O139": 2.141, "O254": 2.175, "O218": 2.201}, "iao_charge": 1.54, "iao_charge_in_the_clean_stack": 1.53}, {"atom": "Hf150", "bonds_angstrom": {"O195": 2.014, "O191": 2.018, "O80": 2.053, "O239": 2.099, "O245": 2.118, "O196": 2.626}, "iao_charge": 1.56, "iao_charge_in_the_clean_stack": 1.57}], "new_bonds_angstrom": {"Ga6–O254": 1.9, "Zn24–O131": 1.97, "Zn50–O217": 2.1, "O77–Hf182": 2.83, "O82–Hf176": 2.24, "O131–Hf145": 2.05, "O131–Hf175": 2.04, "Hf145–F264": 2.74, "Hf162–O185": 2.18, "Hf168–F264": 2.12, "Hf175–F264": 2.09}, "broken_bonds_angstrom": {"Ga6–O131": 3.9, "Ga9–O241": 2.56, "O131–Hf162": 5.98, "O131–Hf168": 4.29, "Hf150–O234": 3.12, "Hf154–O254": 3.16, "Hf169–O217": 3.08, "Hf176–O185": 3.87}, "largest_move_of_a_host_atom_angstrom": {"within 5 Å": 3.5, "beyond": 1.18}, "included_correction_for_periodic_images_eV": -0.03, "near_atoms_angstrom": {"F264": [0.0, 0.0, 0.0], "Hf175": [1.88, 0.1, -0.91], "Hf168": [-1.37, -0.44, 1.56], "O131": [0.9, 1.86, -1.27], "O238": [-2.05, 1.2, 0.54], "O254": [-2.03, -1.46, -0.25], "O210": [1.75, -1.79, -0.33], "O139": [0.05, 0.85, 2.5], "Hf145": [-0.88, 2.54, -0.52], "O77": [0.17, -1.63, 2.35], "O195": [2.64, 0.65], "Ga6": [-2.15, -0.49, -1.88], "Hf158": [1.8, -0.37, 2.63], "O201": [-2.02, 1.37, -2.14], "O220": [1.79, -0.73, -2.87], "O71": [-0.35, 3.32, 1.3], "O104": [-1.14, -1.12, -3.32], "O136": [-3.62, 0.83], "Hf162": [-1.63, -3.5, -0.46], "O250": [-2.87, 0.43, 2.65], "O218": [-2.44, -2.1, 2.52], "O127": [0.04, -3.73, -1.86], "Zn24": [1.4, 2.89, -2.87], "O142": [-3.88, -2.39], "Hf150": [4.2, 1.92, 1.13], "O196": [3.14, 1.11, 3.4], "O217": [-2.61, -3.79, -2.17], "O191": [4.06, 3.22, -0.41], "O245": [-5.06, 1.17, 0.19], "O185": [-3.53, -3.89, 0.52], "O80": [3.68, 3.47, 2.37], "O256": [-1.67, 5.49, 0.09], "Zn32": [4.84, -3.28, -1.24], "Hf167": [3.38, 5.14, -0.35], "O239": [-5.34, 1.69, 2.62], "O91": [-3.71, 4.5, -2.3], "Hf169": [-3.8, 5.17, -0.21], "O122": [4.54, 4.3, -3.73], "O92": [5.46, -3.88, -3.23], "O241": [5.33, -5.25, -0.9], "Ga9": [-4.99, 5.36, -3.34], "O83": [-4.13, 5.36, -5.0]}}], "higher_forms_with_the_passivant": {"charge +1": {"r²SCAN": [{"eV_higher": 0.55, "net_spin_moment_mu_B": 0, "new_bonds_angstrom": {"Ga6–O254": 1.89, "Zn24–O131": 2.11, "Zn50–O217": 2.1, "O77–Hf182": 2.58, "O82–Hf176": 2.25, "O131–Hf145": 2.08, "O131–Hf175": 1.95, "O136–Hf164": 2.59, "Hf145–O256": 2.81, "Hf150–O243": 2.74, "Hf150–F264": 2.18, "Hf158–O210": 2.72, "Hf162–O185": 2.12, "Hf167–F264": 2.13, "Hf168–O210": 2.67}, "broken_bonds_angstrom": {"Ga6–O131": 3.61, "Ga9–O241": 2.77, "Zn37–O210": 2.97, "O131–Hf162": 5.79, "O131–Hf168": 3.98, "Hf150–O196": 3.09, "Hf154–O254": 3.36, "Hf169–O217": 3.16, "Hf176–O185": 3.94}}, {"eV_higher": 0.77, "net_spin_moment_mu_B": 0, "new_bonds_angstrom": {"Ga6–O254": 1.9, "Zn24–O131": 2.11, "Zn35–F264": 2.06, "Zn36–F264": 2.06, "Zn39–F264": 2.14, "Zn50–O217": 2.19, "Zn62–O76": 2.05, "O77–Hf182": 2.49, "O82–Hf176": 2.24, "O131–Hf145": 2.07, "O131–Hf175": 1.95, "O136–Hf164": 2.63, "Hf150–O243": 2.53, "Hf158–O210": 2.72, "Hf162–O185": 2.14, "Hf168–O210": 2.55}, "broken_bonds_angstrom": {"Ga6–O131": 3.71, "Ga9–O241": 2.67, "Zn36–O243": 2.44, "Zn37–O210": 3.05, "O131–Hf162": 5.85, "O131–Hf168": 4.04, "Hf150–O196": 3.04, "Hf154–O254": 3.35, "Hf169–O217": 3.06, "Hf176–O185": 3.97}}]}}, "charges_tried_and_not_held_with_the_passivant": {"r²SCAN": {"0": "an electron lay in the stack's own empty states, wholly or in part"}}, "run_times": ["r²SCAN relaxation in our DFT code, 41 runs (262 to 264 atoms): 108 to 1,215 s each on 16 vCPUs (AMD EPYC, Intel Xeon).", "search of the defect's forms with the learned potential PET-MAD, 6 runs (262 to 264 atoms): 225 to 1,190 s each on 16 vCPUs (AMD EPYC).", "r²SCAN single point with a search for lower states in our DFT code, 9 runs (262 to 264 atoms): 164 to 350 s each on 32 vCPUs (AMD EPYC, Intel Xeon).", "r²SCAN rough single points on the proposed forms in our DFT code, 10 runs (262 to 264 atoms): 43 to 342 s each on 16 vCPUs (AMD EPYC).", "relaxations with a learned potential, and not DFT, 12 runs (262 to 264 atoms): 9 to 22 s each on one shared H100.", "HSE06 relaxation in our DFT code, 5 runs (262 to 264 atoms): 29 to 66 s each on one H200.", "HSE06 single point with a search for lower states in our DFT code (263 atoms): 1,211 s on 32 vCPUs (AMD EPYC).", "HSE06 relaxation in our DFT code, 4 runs (262 to 264 atoms): 404 to 795 s each on 32 vCPUs (AMD EPYC).", "HSE06 single point with a search for lower states in our DFT code, 3 runs (262 to 263 atoms): 63 to 69 s each on one H100.", "HSE06 single point with a search for lower states in our DFT code, 5 runs (262 to 264 atoms): 58 to 68 s each on one H200.", "HSE06 relaxation in our DFT code, 2 runs (263 atoms): 31 to 34 s each on one H100.", "r²SCAN relaxation in our DFT code, 6 runs (262 to 263 atoms): 17 to 32 s each on one H100.", "r²SCAN single point with a search for lower states in our DFT code (263 atoms): 23 s on one H100.", "HISS single point with a search for lower states in our DFT code, 2 runs (262 atoms): 84 to 116 s each on one H200.", "HISS single point with a search for lower states in our DFT code (263 atoms): 1,617 s on 32 vCPUs (AMD EPYC).", "HISS single point with a search for lower states in our DFT code, 2 runs (262 to 263 atoms): 79 to 86 s each on one H100.", "TASK single point with a search for lower states in our DFT code, 4 runs (262 to 263 atoms): 174 to 604 s each on 32 vCPUs (AMD EPYC, Intel Xeon)."]}